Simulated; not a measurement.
{"formula": "MgZn4S5", "space_group": "P3m1", "property": "spin–orbit splittings at the band edges", "method": {"name": "r²SCAN with spin–orbit coupling", "program": "dft", "known_error": "In our tests on 11 semiconductors with no atom heavier than tellurium, r²SCAN's split-off energies were typically 5% under the measured ones (in Carrier and Wei, arXiv:cond-mat/0403409), while its gaps are usually too narrow, and its spin splittings have had only one test against measurement (Sakano et al., arXiv:1205.3005)."}, "notes": ["The bands, and so the gap, were made self-consistent with spin–orbit coupling, with no atom moved.", "The remaining notes are on the crystal's structure and ground state.", "The gap in r²SCAN is typically 20 to 30% too narrow, by our tests."], "values": {"r²SCAN_gap_without_the_coupling_eV": 2.81, "r²SCAN_gap_with_the_coupling_eV": 2.79, "valence_top_at": "Γ", "conduction_bottom_at": "Γ", "valence_spin_splitting_meV": 0, "valence_spin_splitting_coefficient_α_eV_Å": "under 0.05", "conduction_spin_splitting_meV": 0, "conduction_spin_splitting_coefficient_α_eV_Å": "under 0.05"}, "structure": {"cell": {"a": 3.844, "c": 31.549}, "sites": [["Mg", "1a", 0, 0, 0], ["Mg", "1a", 0, 0, 0.2048], ["Zn", "1a", 0, 0, 0.4055], ["Zn", "1a", 0, 0, 0.6023], ["Zn", "1a", 0, 0, 0.7991], ["Zn", "1b", "1/3", "2/3", 0.1022], ["Zn", "1b", "1/3", "2/3", 0.3071], ["Zn", "1b", "1/3", "2/3", 0.5039], ["Zn", "1b", "1/3", "2/3", 0.7007], ["Zn", "1b", "1/3", "2/3", 0.8974], ["S", "1a", 0, 0, 0.1269], ["S", "1a", 0, 0, 0.3313], ["S", "1a", 0, 0, 0.5281], ["S", "1a", 0, 0, 0.725], ["S", "1a", 0, 0, 0.9221], ["S", "1b", "1/3", "2/3", 0.0283], ["S", "1b", "1/3", "2/3", 0.2331], ["S", "1b", "1/3", "2/3", 0.4297], ["S", "1b", "1/3", "2/3", 0.6266], ["S", "1b", "1/3", "2/3", 0.8233]], "relaxed_in": "r²SCAN", "starting_structure": "a calculated one from the Alexandria database"}, "ground_state": {"method": "r²SCAN", "program": "dft", "energy_above_hull_meV_per_atom": 18, "magnetic_order": "none"}, "notes_on_the_results": {"notes": ["Without the coupling, neither edge is a threefold level that lies clear of the other bands, so no split-off energy is given.", "Spins at the valence edge: the band's two branches lie within 1 meV of each other. Near Γ they have no splitting that is linear in k, or one with a coefficient under 0.05 eV Å.", "Spins at the conduction edge: the band's two branches lie within 1 meV of each other. Near Γ they have no splitting that is linear in k, or one with a coefficient under 0.05 eV Å."]}, "run_times": {"this_property": ["r²SCAN+SOC single point with band energies (20 atoms, 36 k-points, with a search for the band edges over many further k-points): 55 s on 16 vCPUs (AMD EPYC)."]}}